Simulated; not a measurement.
{"property": "XPS core-level shifts at a defect", "host": "wurtzite ZnO", "formula": "ZnO", "space_group": "P6_3mc", "defect": "Cu on a site of Zn next to an interstitial Zn", "symbol": "Cu_Zn–Zn_i(+1)", "charge": 1, "series": ["Core-level shifts of the host's atoms around a guest on a site of Zn next to an interstitial Zn in wurtzite ZnO"], "method": "Every value is calculated by DFT, and not measured, in the plane-wave PAW program VASP 6.6.1. The cell has 140 sites, on a lattice from r²SCAN in our DFT code, with one mean-value k-point, a cutoff of 410 eV, a finer grid for the density than usual and the PAW files Cu, O and Zn. The start is the lowest state of this charge in an earlier search of many sites, shapes and spins, in r²SCAN and HSE06. Its relaxation is in the meta-GGA r²SCAN, as a closed shell. That state's bonds, charges and core levels are used to choose at most three atoms, within 5.5 Å of the defect. On that structure, r²SCAN, the screened hybrid HSE06 and the GGA PBEsol give each one's binding energy as the difference of two total energies (ΔSCF), without and with a whole core hole. Its electron leaves the cell, the valence electrons relax, and the atoms and the other core electrons are held. The hole has no spin, and there is no spin–orbit coupling. Such an energy holds a constant of the PAW file, so only its shift is given, from a reference in the same supercell. Our own code aligns each cell with the perfect one by its far atoms' core levels, and takes out the potential of a charged defect's images, as Kumagai and Oba's point charges (Phys. Rev. B 89, 195205) in the crystal's calculated static permittivity. Bader charges are from critic2, with the smooth valence density summed in the whole density's basins, so they can differ from all-electron ones. The warm-ups start from neutral atoms' density, which in a charged cell draws a harmless warning from VASP's mixer (BRMIX).", "definitions": "A positive shift is to a higher binding energy. It's that between two peaks of one sample, with one Fermi level, in the limit of few defects. A defect that moves the Fermi level also moves all the peaks together, which isn't counted. A charged defect's own potential is counted, with no screening by free carriers or by a nearby defect of the other sign. The initial-state part is from the Kohn–Sham core level in the ground state, and the screening part is the rest, which is negative where the electrons screen the hole better than at the reference. The final state is the one that an SCF with a closed shell reached, and there are no satellites, widths or intensities. Few atoms lie beside a dilute defect, so a shift doesn't show that its peak could be seen. A small v is a vacancy.", "lab_check": "This method missed its lab check, whose mark was a mean miss of 25%. On 36 shifts of a host's atom with one or two known bonds changed, r²SCAN's mean miss was 0.63 eV, or 56% of the measured shifts' mean size (59% in HSE06 and 52% in PBEsol). Of the 34 that were measured at 0.3 eV or more, it gave 33 the right sign and 1 almost no shift, but it gave the smaller shift of Si–H in silicon the wrong sign. All are lines of O, C, Si, Ge or As, so no metal's line was checked, and none was measured at a lone defect in a bulk crystal. They are of the same bond at a surface, at an interface or in a film, where its strain, screening and charge differ. Our shift was too large in 13 of the 14 where our defect was charged (mostly O–H), and too small in 15 of the 22 where it was neutral. On 6 shifts between two forms of a guest, mostly in heavily doped or implanted samples, r²SCAN's mean miss was 2.55 eV (89%), with every sign right. Most of that miss is from two shifts in SiO₂ between forms of opposite charge, which it made about 2.5 times too large.", "known_error": "In our tests in r²SCAN, a cell about twice as large moved 35 shifts at 16 charged defects by a mean 0.02 eV (1.5% of their mean size) and at most 0.08, and 12 shifts at 6 neutral ones by a mean 0.04 eV (6%) and at most 0.15, at a deep defect in silicon. A cutoff of 600 eV with harder PAW files for the light elements moved 20 shifts by a mean 0.01 eV (0.7%). Like atoms' core levels in the perfect cells differ by up to 0.04 eV, and mostly by under 0.01, so a shift of under 0.1 eV means little. Searching 61 defects again, with three times the random moves, found a lower state at 7 of their 183 stable charges (4%).", "notes": ["Cu's own line isn't given, as no lone form of Cu was calculated as its reference."], "lines": [{"line": "Zn 2p", "atom": "Zn1", "which": "part of the defect itself, on no site of Zn's own or sharing one", "neighbours_in_r²SCAN": "4 O at 1.90 to 2.24 Å, 1 Cu at 2.27 Å and 2 Zn at 2.65 Å", "Bader_charge_in_r²SCAN_e": 1.16, "against": "the line of Zn in the perfect crystal", "shift_eV": {"r²SCAN": 1.15, "HSE06": 1.22, "PBEsol": 1.07}, "agreement_between_methods": "The three methods agree on the sign. They span 0.15 eV, or 13% of their mean size.", "parts_in_r²SCAN_eV": {"initial_state": 1.58, "screening": -0.43}, "alignment_and_images_included_in_r²SCAN_eV": 0.45, "reference_sites_in_r²SCAN": [{"neighbours": "4 O at 1.97 to 1.98 Å", "Bader_charge_e": 1.27}]}, {"line": "O 1s", "atom": "O4", "which": "the O whose bonds the defect changes most, or one of several such, which is on or near a site of its own, 1.8 Å from the nearest part of the defect", "neighbours_in_r²SCAN": "1 Cu at 1.84 Å and 4 Zn at 2.03 to 2.24 Å", "Bader_charge_in_r²SCAN_e": -1.22, "against": "the line of O in the perfect crystal", "shift_eV": {"r²SCAN": 0.9, "HSE06": 0.99, "PBEsol": 0.86}, "agreement_between_methods": "The three methods agree on the sign. They span 0.13 eV, or 14% of their mean size.", "parts_in_r²SCAN_eV": {"initial_state": 1.1, "screening": -0.2}, "alignment_and_images_included_in_r²SCAN_eV": 0.44, "reference_sites_in_r²SCAN": [{"neighbours": "4 Zn at 1.97 to 1.98 Å", "Bader_charge_e": -1.27}]}], "structure_in_r²SCAN": {"shape": "One Zn lies between the sites, with 4 O at 1.90 to 2.24 Å, 1 Cu at 2.27 Å and 2 Zn at 2.65 Å. One Cu lies between the sites, with 2 O at 1.80 to 1.84 Å and 4 Zn at 2.27 to 2.68 Å. A 4-fold site of Zn is empty, 1.10 Å from the Zn and 1.24 Å from the Cu. Those two atoms are 2.27 Å apart.", "largest_force_eV_per_Å": 0.03, "triplet_above_the_closed_shell_at_this_structure_and_k_point_eV": 2.03, "nearest_and_most_shifted_atoms": {"columns": "atom, x, y and z (Å from the defect's middle), Bader charge (e), and initial-state shift (eV; O 1s and Zn 2p) from its own site in the perfect crystal, or for one of the defect's own atoms from its reference", "rows": ["Zn1 -0.459 -0.268 -0.977 +1.16 +1.58", "Cu2 0.621 0.366 0.912 +0.56 –", "O3 -0.104 -0.065 2.498 -1.21 +0.53", "O4 1.460 0.850 -0.654 -1.22 +1.10", "O5 -0.192 -2.132 -0.757 -1.26 +0.55", "O6 -1.935 0.901 -0.743 -1.26 +0.55", "O7 -0.219 -0.121 -3.063 -1.30 +0.87", "Zn8 1.650 0.953 2.988 +1.24 +0.89", "Zn9 -1.978 0.960 -2.760 +1.26 +0.76", "Zn10 -0.155 -2.185 -2.782 +1.26 +0.75", "Zn11 3.113 -0.120 0.071 +1.26 +0.65", "Zn12 1.459 2.770 0.084 +1.26 +0.67", "O13 3.073 -0.072 2.064 -1.27 +0.47", "O14 1.481 2.706 2.078 -1.27 +0.47", "Zn15 1.500 0.872 -2.682 +1.28 +0.74", "Zn16 -1.812 0.866 2.742 +1.28 +0.31"]}, "primitive_cell_Å": ["3.2354 0.0000 0.0000", "-1.6177 2.8020 0.0000", "0.0000 0.0000 5.2115"], "supercell_matrix": [[2, 4, -1], [1, -3, -1], [-4, -3, -1]], "nearest_image_Å": 12.4}, "run_times": ["r²SCAN relaxation in VASP, with core levels and a triplet's single point (141 atoms): 1,533 s on 16 vCPUs (AMD EPYC).", "r²SCAN relaxation of the perfect cell in VASP, with core levels (140 atoms): 606 s on 16 vCPUs (AMD EPYC).", "r²SCAN single point in VASP, and its Bader charges in critic2, 2 runs (140 to 141 atoms): 490 to 525 s each on 16 vCPUs (AMD EPYC).", "r²SCAN single points without a core hole and with each, in VASP, from a semilocal warm-up, 3 runs (140 to 141 atoms): 648 to 1,536 s each on 16 vCPUs (AMD EPYC).", "HSE06 single point without a core hole, in VASP, from a semilocal warm-up, 2 runs (140 to 141 atoms): 999 to 1,350 s each on 16 vCPUs (Intel Xeon).", "HSE06 single point with a core hole, in VASP, from a semilocal warm-up, 4 runs (140 to 141 atoms): 1,057 to 1,996 s each on 16 vCPUs (AMD EPYC, Intel Xeon).", "PBEsol single points without a core hole and with each, in VASP, from a semilocal warm-up, 3 runs (140 to 141 atoms): 512 to 818 s each on 16 vCPUs (AMD EPYC).", "PBEsol single point without a core hole, in VASP, from a semilocal warm-up (140 atoms): 241 s on 16 vCPUs (AMD EPYC)."]}